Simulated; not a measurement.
{"formula": "MnNiIr6", "space_group": "P4/mmm", "property": "a calculation that gave no result", "of": {"calculation": "magnetocrystalline anisotropy", "settings": {"functional": "r2SCAN", "self-consistent": false}}, "method": {"name": "magnetocrystalline anisotropy, for the crystal as relaxed in r²SCAN", "program": "dft"}, "notes": ["The remaining notes are on the crystal's structure and ground state.", "r²SCAN can give a metal moments that are too large, or that the real one lacks, and can choose the wrong order."], "structure": {"cell": {"a": 5.38, "c": 3.788}, "sites": [["Mn", "1a", 0, 0, 0], ["Ni", "1c", 0.5, 0.5, 0], ["Ir", "2f", 0, 0.5, 0], ["Ir", "4k", 0.2521, 0.2521, 0.5]], "relaxed_in": "r²SCAN", "starting_structure": "a calculated one from the Alexandria database"}, "ground_state": {"method": "r²SCAN", "program": "dft", "energy_above_hull_meV_per_atom": 62, "magnetic_order": "ferrimagnetic"}, "notes_on_the_results": {"notes": ["The anisotropy is not settled, since the finest k-mesh gives K = 0.39 MJ/m³, but only to within about 0.70. Spin–orbit coupling is added to the collinear state by second variation. In r²SCAN the spin moments within atomic spheres are Mn −3.26, Ni 1.03, Ir1 0.38, Ir2 0.38 μB. The magnetic atoms are taken to be those of Mn and Ni. The finest k-mesh has 11,664 points, with 71 empty bands and a smearing of 0.1 eV."]}, "run_times": {"this_calculation": ["r²SCAN single point with force-theorem magnetic anisotropy (8 atoms, 432 k-points, spin-polarised): 1.7 min on 4 vCPUs (Intel Xeon).", "r²SCAN single point with force-theorem magnetic anisotropy, 2 runs (8 atoms, 432 k-points, spin-polarised): 68 s (3,456-point k-mesh for the non-self-consistent bands) and 2.4 min (11,664-point k-mesh for the non-self-consistent bands) on 16 vCPUs (AMD EPYC).", "pymatgen, Ewald sums of magnetic dipoles: 1 s on 4 vCPUs (Intel Xeon).", "Together these used 64 vCPU-minutes."]}}